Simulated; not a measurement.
{"material": "Au₂Bi on AlGaN₂(10-10)", "family": "contacts to nitride semiconductors", "design": {"semiconductor": "AlGaN2", "face": "(10-10)", "contact": "Au2Bi"}, "name": "Au₂Bi on AlGaN₂(10-10)", "semiconductor": "AlGaN2", "semiconductor_face": "(10-10)", "contact": "Au2Bi", "contact_structure": "relaxed from COD 9013900", "contact_space_group": "Fd-3m", "spin": "none, so any magnetic order is left out", "terminating_element": null, "segregated_element": null, "method": "Periodic cells of alternating semiconductor and contact, each with two interfaces and its own orientation of the contact, which takes the strain. The learned potential PET-MAD chose each cell's endings and arrangement. Our DFT code then relaxed all but the semiconductor's middle in r²SCAN (PAW, 480 eV). A barrier joins r²SCAN's Fermi level to the bulk's HSE06 band edges through the electrostatic potential in that middle, with spin–orbit coupling in the valence edge. It is the named face's, and the interface energy is the mean of that face's and the opposite one's. The interface energy is against the bulk semiconductor and the strained contact, whose strain energy is the learned potential's, at the chemical potentials given, which are in the middle of any range that is left free, and against the pure element for any added atoms. That with no reservoir has each cell at the potentials that favour it least, of those that the two crystals allow with the difference between the two mixed elements held as given. A relaxation has settled once its forces are under 0.12 eV/Å and the next step promises under 0.03 eV, or once they are under 0.35 eV/Å and two steps have gained under 0.03 eV.", "check_against_measurements": {"summary": "This method failed its comparison with measurements on such contacts. Against published electron barriers of 13 contacts on GaN and AlN, it was 1.16 eV off (root mean square), though studies of n-type and p-type layers differ by more than that among themselves. Within one study, the difference between two contacts was 1.00 eV off, which is worse than the 0.42 eV of predicting none. AlGaN₂, BN, most compounds and interface energies are unchecked. That comparison came before the search was made to favour stoichiometric faces, and a rerun of most of its cases was still worse than predicting none. The calculated gaps of GaN and AlN are 3.15 and 5.61 eV, against a measured 3.43 (Liu et al., MRS Proceedings) and 6.02 (Physical Review B 82, 075208, 2010). So these values are this method's, and aren't known to be a real contact's.", "properties": {}}, "notes": ["with one cell, the barrier is that of the arrangement found, and another search could give a different one", "this face is nonpolar, but the ordered crystal's two sides differ, so the barrier is one side's, and is rough, as the potential's slope in the semiconductor's middle is followed in a straight line to the face", "every interface is clean and at 0 K; the search lets the outer 3 to 4 Å of each crystal mix, which for a reactive metal can take up most or all of the contact, as that may be only 11 Å thick", "the search is short and can miss the lowest arrangement, and the barriers have no image lowering or band bending", "the k-mesh is shifted to leave out the zone's centre, so states at a band's very edge aren't sampled; a negative barrier means that the Fermi level lies in the band, and its size is rough", "VASP supplied the band edges' small steps from the k-mesh to the true extrema, and the spin–orbit shift", "the two mixed elements' chemical potentials differ as the energies of formation of AlN and GaN do, or as nearly as the contact allows", "in choosing the cells, any more or less N than a stoichiometric face has was priced at whichever end of the semiconductor's range of chemical potentials favours it least", "AlGaN₂ is an ordered crystal, which stands for the alloy with equal parts"], "electron_barrier_eV": 1.95, "hole_barrier_eV": 2.23, "hse06_band_gap_eV": 4.18, "interface_energy_J_per_m2": 1.57, "interface_energy_with_no_reservoir_J_per_m2": 1.57, "values_are": "means over the cells", "cells_without_a_result": 0, "barrier_standard_error_eV": 0.27, "barrier_standard_error_is": "from the 0.27 eV by which such a contact's cells usually scatter", "chemical_potentials_against_the_elements_eV": {"Al": -2.6, "Ga": -0.65, "N": -0.65, "Au": 0.02, "Bi": 0.02}, "cells": [{"contact_face": "(100)", "contact_strains_percent": [6.2, -6.2], "area_angstrom2": 64.1, "formula": "Al36Au23Bi12Ga36N72", "electron_barrier_eV": 1.95, "hole_barrier_eV": 2.23, "interface_energy_J_per_m2": 1.57, "rough_electron_barrier_at_the_opposite_face_eV": 1.87, "k_mesh": [4, 4, 1], "largest_force_eV_per_angstrom": 0.062, "relaxation_settled": true, "thickest_mixed_layer_angstrom": 0.0, "contact_atoms": 35, "contact_atoms_over_3.6_angstrom_from_the_semiconductors": 20, "structure_from_the_learned_potential": {"lattice_angstrom": [[3.145, 5.098, 0.0], [-9.436, 5.098, 0.0], [5.136, 1.581, 37.153]], "species": ["Bi", "Bi", "Au", "Au", "Au", "Bi", "Au", "Au", "Bi", "Au", "Bi", "Au", "Au", "N", "N", "Al", "N", "Al", "Al", "N", "Al", "Ga", "Ga", "N", "N", "N", "N", "Ga", "Ga", "N", "N", "Al", "Al", "N", "N", "Al", "Al", "N", "N", "N", "N", "Ga", "Ga", "Ga", "Ga", "Al", "N", "Al", "N", "Al", "N", "Al", "N", "Ga", "N", "Ga", "N", "Ga", "N", "Ga", "N", "Al", "N", "Al", "N", "Al", "N", "Al", "N", "Ga", "N", "Ga", "N", "Ga", "N", "Ga", "N", "Al", "N", "Al", "N", "Al", "N", "Al", "N", "Ga", "N", "Ga", "N", "Ga", "N", "Ga", "N", "Al", "N", "Al", "N", "Al", "N", "Al", "N", "Ga", "N", "Ga", "N", "Ga", "N", "Ga", "N", "Al", "N", "Al", "N", "Al", "N", "Al", "N", "Ga", "N", "Ga", "N", "Ga", "N", "Ga", "N", "Al", "Al", "Al", "Al", "N", "N", "N", "N", "N", "N", "N", "N", "Ga", "Ga", "Ga", "Ga", "Al", "Al", "Al", "Al", "N", "N", "N", "N", "N", "N", "N", "N", "Ga", "Ga", "Ga", "Ga", "Au", "Bi", "Au", "Bi", "Au", "Au", "Au", "Bi", "Au", "Au", "Bi", "Bi", "Au", "Au", "Au", "Au", "Bi", "Bi", "Au", "Au", "Au", "Au"], "cartesian_positions_angstrom": [[-4.743, 2.139, -16.886], [-9.352, 5.169, -16.312], [0.118, 5.144, -15.964], [-4.356, 7.152, -15.971], [-6.268, 4.684, -15.88], [-0.04, 2.995, -13.738], [-7.894, 5.432, -13.611], [-4.672, 5.419, -13.609], [-3.304, 2.806, -13.616], [-1.821, 5.496, -13.661], [-6.246, 7.869, -13.58], [1.689, 5.499, -13.592], [-6.385, 2.928, -13.566], [-0.003, 3.236, -11.369], [-3.154, 3.212, -11.353], [-6.293, 10.193, -11.308], [-6.288, 8.315, -11.325], [0.019, 5.097, -11.3], [-3.145, 5.1, -11.327], [-3.147, 8.302, -11.316], [-6.291, 5.051, -11.31], [-1.568, 2.555, -10.472], [-7.875, 7.642, -10.467], [1.577, 5.698, -10.412], [-7.864, 5.691, -10.43], [-4.721, 5.683, -10.435], [-1.563, 5.684, -10.442], [-1.582, 7.642, -10.456], [-4.709, 7.636, -10.449], [-1.572, 3.209, -8.649], [1.569, 3.206, -8.648], [1.574, 5.097, -8.588], [-1.57, 5.099, -8.601], [-4.722, 8.302, -8.632], [-4.716, 3.203, -8.636], [-7.864, 5.094, -8.596], [-4.718, 5.093, -8.6], [-6.291, 5.676, -7.717], [-3.144, 5.677, -7.72], [0.0, 5.679, -7.715], [0.001, 0.582, -7.714], [-0.002, 2.547, -7.719], [-3.146, 7.642, -7.715], [-6.294, 7.641, -7.718], [-3.143, 2.546, -7.719], [-3.144, 5.104, -5.892], [-3.144, 3.211, -5.911], [-0.0, 5.105, -5.89], [-0.001, 3.211, -5.91], [-6.29, 5.104, -5.891], [-3.146, 8.308, -5.909], [0.001, 0.007, -5.889], [-6.293, 8.308, -5.91], [-4.718, 2.55, -4.994], [-1.573, 5.681, -4.994], [-1.573, 2.55, -4.994], [1.573, 5.681, -4.994], [-4.718, 7.647, -4.994], [-4.718, 5.681, -4.994], [1.573, 2.55, -4.994], [-7.864, 5.681, -4.994], [-1.573, 5.109, -3.178], [-1.573, 3.217, -3.178], [1.573, 5.109, -3.178], [1.573, 3.217, -3.178], [-4.718, 5.109, -3.178], [-4.718, 3.217, -3.178], [-7.864, 5.109, -3.178], [-4.718, 8.314, -3.178], [-3.145, 2.55, -2.27], [0.0, 5.681, -2.27], [0.0, 2.55, -2.27], [0.0, 0.584, -2.27], [-3.145, 7.647, -2.27], [-3.145, 5.681, -2.27], [-6.291, 7.647, -2.27], [-6.291, 5.681, -2.27], [0.0, 5.109, -0.454], [0.0, 3.217, -0.454], [0.0, 0.012, -0.454], [-6.291, 8.314, -0.454], [-3.145, 5.109, -0.454], [-3.145, 3.217, -0.454], [-6.291, 5.109, -0.454], [-3.145, 8.314, -0.454], [-1.573, 2.55, 0.454], [1.573, 5.681, 0.454], [1.573, 2.55, 0.454], [-7.864, 5.681, 0.454], [-4.718, 2.55, 0.454], [-1.573, 5.681, 0.454], [-4.718, 7.647, 0.454], [-4.718, 5.681, 0.454], [1.573, 5.109, 2.27], [1.573, 3.217, 2.27], [-7.864, 5.109, 2.27], [-4.718, 8.314, 2.27], [-1.573, 5.109, 2.27], [-1.573, 3.217, 2.27], [-4.718, 5.109, 2.27], [-4.718, 3.217, 2.27], [0.0, 2.55, 3.178], [0.0, 0.584, 3.178], [-6.291, 7.647, 3.178], [-6.291, 5.681, 3.178], [-3.145, 2.55, 3.178], [0.0, 5.681, 3.178], [-3.145, 7.647, 3.178], [-3.145, 5.681, 3.178], [0.0, 0.012, 4.994], [-6.291, 8.314, 4.994], [-6.291, 5.109, 4.994], [-3.145, 8.314, 4.994], [0.0, 5.109, 4.994], [0.0, 3.217, 4.994], [-3.145, 5.109, 4.994], [-3.145, 3.217, 4.994], [1.574, 2.549, 5.894], [-7.863, 5.683, 5.903], [-4.716, 7.652, 5.904], [-4.719, 5.688, 5.902], [-1.572, 2.55, 5.888], [1.574, 5.685, 5.897], [-4.721, 2.554, 5.899], [-1.574, 5.69, 5.898], [-4.719, 5.116, 7.707], [1.576, 5.108, 7.699], [-7.86, 5.112, 7.711], [-1.576, 5.119, 7.702], [-1.572, 3.224, 7.711], [1.577, 3.213, 7.725], [-4.726, 3.22, 7.734], [-4.714, 8.315, 7.746], [-0.0, 0.585, 8.609], [-6.288, 5.679, 8.624], [-3.152, 5.695, 8.612], [0.004, 5.688, 8.593], [-3.14, 2.547, 8.594], [-6.291, 7.641, 8.625], [-0.005, 2.542, 8.595], [-3.143, 7.651, 8.649], [-3.142, 5.122, 10.42], [-6.292, 5.119, 10.44], [-6.287, 10.215, 10.426], [-0.002, 5.119, 10.401], [-3.132, 3.239, 10.422], [-6.305, 8.331, 10.477], [-0.013, 3.238, 10.43], [-3.134, 8.328, 10.539], [-7.862, 5.729, 11.239], [-1.573, 5.724, 11.202], [-4.714, 5.721, 11.277], [1.57, 5.714, 11.237], [-7.898, 7.618, 11.286], [-1.517, 7.614, 11.328], [-1.577, 2.561, 11.344], [-4.735, 7.675, 11.405], [-1.55, 5.266, 13.359], [-4.892, 5.247, 13.523], [-7.803, 5.774, 13.52], [1.604, 5.306, 13.534], [-0.194, 2.856, 13.622], [-5.416, 8.182, 13.786], [-3.22, 2.823, 13.62], [-2.795, 7.288, 14.981], [-1.014, 4.518, 15.895], [-7.566, 7.847, 15.527], [-4.854, 10.142, 16.285], [0.223, 7.408, 16.577], [-0.063, 2.456, 17.666], [-5.223, 5.108, 17.573], [1.686, 5.007, 17.125], [-3.572, 7.721, 17.723], [-6.489, 7.614, 18.382], [-2.322, 5.213, 18.405], [-5.959, 10.18, 19.784], [-1.076, 8.104, 19.184], [-3.366, 9.374, 20.135], [1.163, 6.46, 19.559]]}, "structure_relaxed_in_r2scan": {"lattice_angstrom": [[3.145, 5.098, 0.0], [-9.436, 5.098, 0.0], [5.055, 1.469, 37.152]], "species": ["Bi", "Bi", "Au", "Au", "Au", "Bi", "Au", "Au", "Bi", "Au", "Bi", "Au", "Au", "N", "N", "Al", "N", "Al", "Al", "N", "Al", "Ga", "Ga", "N", "N", "N", "N", "Ga", "Ga", "N", "N", "Al", "Al", "N", "N", "Al", "Al", "N", "N", "N", "N", "Ga", "Ga", "Ga", "Ga", "Al", "N", "Al", "N", "Al", "N", "Al", "N", "Ga", "N", "Ga", "N", "Ga", "N", "Ga", "N", "Al", "N", "Al", "N", "Al", "N", "Al", "N", "Ga", "N", "Ga", "N", "Ga", "N", "Ga", "N", "Al", "N", "Al", "N", "Al", "N", "Al", "N", "Ga", "N", "Ga", "N", "Ga", "N", "Ga", "N", "Al", "N", "Al", "N", "Al", "N", "Al", "N", "Ga", "N", "Ga", "N", "Ga", "N", "Ga", "N", "Al", "N", "Al", "N", "Al", "N", "Al", "N", "Ga", "N", "Ga", "N", "Ga", "N", "Ga", "N", "Al", "Al", "Al", "Al", "N", "N", "N", "N", "N", "N", "N", "N", "Ga", "Ga", "Ga", "Ga", "Al", "Al", "Al", "Al", "N", "N", "N", "N", "N", "N", "N", "N", "Ga", "Ga", "Ga", "Ga", "Au", "Bi", "Au", "Bi", "Au", "Au", "Au", "Bi", "Au", "Au", "Bi", "Bi", "Au", "Au", "Au", "Au", "Bi", "Bi", "Au", "Au", "Au", "Au"], "cartesian_positions_angstrom": [[-4.594, 2.333, -16.866], [-9.274, 5.501, -16.266], [0.023, 5.226, -15.95], [-4.204, 7.115, -15.825], [-6.446, 4.674, -16.084], [-0.107, 3.193, -13.795], [-7.848, 5.507, -13.565], [-5.031, 5.333, -13.663], [-3.292, 2.436, -13.553], [-2.296, 5.318, -13.866], [-6.322, 8.003, -13.66], [1.861, 5.546, -13.545], [-6.44, 2.829, -13.445], [-0.0, 3.274, -11.373], [-3.147, 3.2, -11.333], [-6.282, 10.198, -11.296], [-6.286, 8.312, -11.361], [0.08, 5.124, -11.261], [-3.144, 5.076, -11.366], [-3.147, 8.32, -11.263], [-6.294, 5.066, -11.309], [-1.548, 2.577, -10.469], [-7.874, 7.653, -10.495], [1.615, 5.719, -10.356], [-7.859, 5.701, -10.407], [-4.704, 5.68, -10.442], [-1.557, 5.686, -10.469], [-1.576, 7.646, -10.449], [-4.72, 7.632, -10.465], [-1.565, 3.222, -8.629], [1.574, 3.209, -8.643], [1.586, 5.102, -8.576], [-1.568, 5.109, -8.625], [-4.727, 8.303, -8.627], [-4.711, 3.205, -8.616], [-7.861, 5.099, -8.6], [-4.711, 5.097, -8.619], [-6.283, 5.675, -7.714], [-3.14, 5.683, -7.722], [0.0, 5.684, -7.709], [0.011, 0.586, -7.692], [0.005, 2.55, -7.724], [-3.148, 7.647, -7.724], [-6.295, 7.639, -7.724], [-3.135, 2.551, -7.721], [-3.144, 5.107, -5.903], [-3.144, 3.213, -5.9], [-0.002, 5.106, -5.897], [0.001, 3.212, -5.903], [-6.289, 5.105, -5.898], [-3.146, 8.307, -5.902], [0.003, 0.006, -5.889], [-6.293, 8.306, -5.903], [-4.718, 2.55, -4.994], [-1.573, 5.681, -4.994], [-1.573, 2.55, -4.994], [1.573, 5.681, -4.994], [-4.718, 7.647, -4.994], [-4.718, 5.681, -4.994], [1.573, 2.55, -4.994], [-7.864, 5.681, -4.994], [-1.573, 5.109, -3.178], [-1.573, 3.217, -3.178], [1.573, 5.109, -3.178], [1.573, 3.217, -3.178], [-4.718, 5.109, -3.178], [-4.718, 3.217, -3.178], [-7.864, 5.109, -3.178], [-4.718, 8.314, -3.178], [-3.145, 2.55, -2.27], [0.0, 5.681, -2.27], [0.0, 2.55, -2.27], [0.0, 0.584, -2.27], [-3.145, 7.647, -2.27], [-3.145, 5.681, -2.27], [-6.291, 7.647, -2.27], [-6.291, 5.681, -2.27], [0.0, 5.109, -0.454], [0.0, 3.217, -0.454], [0.0, 0.012, -0.454], [-6.291, 8.314, -0.454], [-3.145, 5.109, -0.454], [-3.145, 3.217, -0.454], [-6.291, 5.109, -0.454], [-3.145, 8.314, -0.454], [-1.573, 2.55, 0.454], [1.573, 5.681, 0.454], [1.573, 2.55, 0.454], [-7.864, 5.681, 0.454], [-4.718, 2.55, 0.454], [-1.573, 5.681, 0.454], [-4.718, 7.647, 0.454], [-4.718, 5.681, 0.454], [1.573, 5.109, 2.27], [1.573, 3.217, 2.27], [-7.864, 5.109, 2.27], [-4.718, 8.314, 2.27], [-1.573, 5.109, 2.27], [-1.573, 3.217, 2.27], [-4.718, 5.109, 2.27], [-4.718, 3.217, 2.27], [0.0, 2.55, 3.178], [0.0, 0.584, 3.178], [-6.291, 7.647, 3.178], [-6.291, 5.681, 3.178], [-3.145, 2.55, 3.178], [0.0, 5.681, 3.178], [-3.145, 7.647, 3.178], [-3.145, 5.681, 3.178], [0.0, 0.012, 4.994], [-6.291, 8.314, 4.994], [-6.291, 5.109, 4.994], [-3.145, 8.314, 4.994], [0.0, 5.109, 4.994], [0.0, 3.217, 4.994], [-3.145, 5.109, 4.994], [-3.145, 3.217, 4.994], [1.571, 2.549, 5.903], [-7.862, 5.686, 5.894], [-4.714, 7.648, 5.906], [-4.718, 5.685, 5.893], [-1.572, 2.55, 5.899], [1.573, 5.685, 5.888], [-4.721, 2.55, 5.907], [-1.575, 5.687, 5.894], [-4.716, 5.107, 7.708], [1.572, 5.106, 7.702], [-7.858, 5.114, 7.712], [-1.58, 5.116, 7.714], [-1.571, 3.22, 7.712], [1.57, 3.209, 7.726], [-4.722, 3.21, 7.729], [-4.704, 8.316, 7.727], [-0.003, 0.593, 8.586], [-6.279, 5.68, 8.606], [-3.159, 5.693, 8.608], [0.003, 5.68, 8.588], [-3.137, 2.54, 8.616], [-6.278, 7.638, 8.61], [-0.014, 2.546, 8.628], [-3.143, 7.648, 8.662], [-3.156, 5.115, 10.437], [-6.279, 5.121, 10.441], [-6.294, 10.221, 10.411], [-0.008, 5.109, 10.417], [-3.121, 3.233, 10.417], [-6.276, 8.337, 10.42], [-0.032, 3.223, 10.481], [-3.132, 8.331, 10.519], [-7.861, 5.744, 11.169], [-1.582, 5.733, 11.169], [-4.722, 5.735, 11.309], [1.568, 5.689, 11.236], [-7.853, 7.628, 11.22], [-1.522, 7.623, 11.336], [-1.606, 2.531, 11.424], [-4.731, 7.696, 11.423], [-1.52, 5.264, 13.321], [-4.943, 5.269, 13.582], [-7.783, 6.152, 13.397], [1.692, 5.071, 13.547], [-0.726, 2.66, 13.918], [-5.394, 8.424, 13.743], [-3.474, 2.828, 13.594], [-2.957, 7.321, 14.864], [-0.714, 4.684, 15.82], [-7.757, 7.811, 15.537], [-4.804, 10.079, 16.318], [0.215, 7.449, 16.656], [-0.167, 2.563, 17.749], [-5.098, 5.121, 17.552], [1.803, 5.033, 17.096], [-3.523, 7.723, 17.675], [-6.544, 7.549, 18.262], [-2.203, 5.224, 18.212], [-5.867, 10.248, 19.406], [-1.007, 8.208, 19.269], [-3.301, 9.487, 20.1], [1.15, 6.464, 19.594]]}}], "run_times": ["structure search with the learned potential PET-MAD (179 atoms): 800 s on 16 vCPUs (AMD EPYC).", "r²SCAN relaxation in our DFT code (179 atoms): 309 s on 16 vCPUs (Intel Xeon).", "r²SCAN single point in our DFT code (179 atoms): 2,858 s on 16 vCPUs (Intel Xeon)."]}